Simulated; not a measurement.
{"formula": "MoS2", "space_group": "R3m", "property": "a dopant's or impurity's charge states, levels and formation energy", "of": {"defect": "interstitial Pt"}, "series": ["Guests between the atoms in MoS2 (R3m)", "Pt between the atoms in different crystals"], "results": {"r²SCAN+rVV10": {"method": {"name": "r²SCAN+rVV10 supercell at one k-point, searched from several starting structures in PBEsol, corrected for its size, and set against HSE06's band edges", "program": "VASP 6.6.1 for the supercells and the alignment of the band edges, and our DFT code for the host's permittivities, gap in HSE06 and competing phases, with our own scripts for the search, the relaxations and the size correction", "known_error": "As it's run here, against 10 measured levels of interstitials (all in Si or Ge), this method was 0.08 eV off on average, or 7% of the gap (18% at worst), where guessing mid-gap is 27% off. Any that it didn't find in the gap (2) count as at its edge. That passed our mark. As it's run here, against 33 measured levels of 4d and 5d metals on a site (21 in Si or Ge), this method was 0.18 eV off on average, or 14% of the gap (35% at worst), and mostly too high, where guessing mid-gap is 26% off. Any that it didn't find in the gap (5) count as at its edge. That passed our mark. The tests of the method as it's run here weren't blind: the calculation, and our rules for which values count, were refined after results on those cases had been seen, though nothing was fitted to them. Formation energies were checked only for 8 interstitial 3d metals in Si, and were 0.43 eV (16%) from measured ones on average, and mostly too low.", "formation_energies": "They are VASP's, all shifted by under 0.01 eV, which is our DFT code's difference from it on single points at a charge of 0, each with its own elements. That is because VASP's PAW files here are lighter."}, "values": {"host_band_gap_in_HSE06_eV": 1.43, "stable_charges": [1, 0], "further_charges_may_be_stable": true, "transition_levels": [{"charges": "+1/0", "above_valence_band_eV": 0.03, "below_conduction_band_eV": 1.4}], "formation_energy_with_fermi_level_at_valence_band_top_eV": {"+1": 1.95, "0": 1.98}, "formation_energy_with_fermi_level_in_mid_gap_eV": 1.98, "growth_for_these_energies": {"favours_the_defect": "most", "chemical_potentials_from_elements_at_0_K_eV": {"Pt": -0.09}, "in_equilibrium_with": ["solid MoPt₄ (structure by analogy)", "solid PtS from the Materials Project"]}, "unpaired_electrons": {"+1": 1, "0": 0}}, "bader_charges": {"method": "Bader's partition of r²SCAN+rVV10's density in our DFT code, on VASP's structures and spins, in units of e. They are usually much smaller than formal charges.", "by_the_cell's_charge": {"+1": {"guest": 0.16, "nearest_neighbours": [{"element": "S", "count": 4, "mean_charge": -0.62, "in_the_perfect_crystal": -0.66}]}, "0": {"guest": 0.08, "nearest_neighbours": [{"element": "S", "count": 4, "mean_charge": -0.63, "in_the_perfect_crystal": -0.66}]}}}, "second_code": {"method": "Our DFT code repeated the stable states in r²SCAN+rVV10 as single points on VASP's structures and spins, with its own PAW files and its own energies of the elements. It then searched each for a lower electronic state, with the spin free and the atoms held. The structures, the band edges, any change in a larger supercell and any hydrogen-like estimate are taken from the first calculation, so those aren't checked.", "levels_above_valence_band": {"(+1/0)": {"VASP_eV": 0.03, "dft_eV": 0.04, "difference_as_percent_of_the_gap": 0.5}}, "formation_energy_from_the_elements_in_mid_gap": {"VASP_eV": 1.9, "dft_eV": 1.89, "difference_as_percent": -0.2}, "search_by_charge": {"+1": "It found no state more than 0.05 eV lower.", "0": "It found no state more than 0.05 eV lower."}}, "g0w0": {"method": "Our DFT code ran G₀W₀ from r²SCAN, without spin–orbit coupling, on the host's own cell, with a k-mesh of 9×9×4, and on the defect's closed shells, with the supercell's 48 sites and one k-point. A closed shell's quasiparticle gives the level with the atoms held, and our own code corrects that for the cell's size, taking its charge as a point. It also adds the change that treating the layers as dielectric slabs makes to r²SCAN+rVV10's level in that cell. VASP's energy of the relaxation that follows is added where an electron leaves, and subtracted where one arrives. A level that takes several electrons at once is the mean of its steps. These levels weren't converged in the cell's size or checked against measurements, and a d or f level can depend strongly on the functional from which G₀W₀ starts.", "host's_gap_eV": 1.37, "levels": {"(+1/0)": {"r²SCAN+rVV10's_level_as_percent_of_HSE06's_gap": 2, "G₀W₀'s_level_above_its_valence_band_eV": -0.09, "as_percent_of_its_gap": -7, "steps": [{"from_charge": 0, "to_charge": 1, "G₀W₀'s_level_with_the_atoms_held_eV": -0.14, "r²SCAN+rVV10's_relaxation_energy_eV": 0.04}]}}}}, "HSE06": {"method": {"name": "HSE06 supercell at one k-point, with the atoms relaxed from where r²SCAN+rVV10 left them after a search in PBEsol, and corrected for its size", "program": "Our DFT code, after the semilocal runs in VASP 6.6.1, with our own scripts for the search, the relaxations and the size correction", "known_error": "As it's run here, against 9 measured levels of interstitials (all in Si or Ge), this method was 0.13 eV off on average, or 12% of the gap (28% at worst), where guessing mid-gap is 26% off. Any that it didn't find in the gap (2) count as at its edge. That missed our pass mark, since it lacked over a fifth of the levels. It gave no value for 1 more. As it's run here, against 33 measured levels of 4d and 5d metals on a site (21 in Si or Ge), this method was 0.12 eV off on average, or 10% of the gap (32% at worst), and mostly too high, where guessing mid-gap is 26% off. Any that it didn't find in the gap (6) count as at its edge. That passed our mark. The tests of the method as it's run here weren't blind: the calculation, and our rules for which values count, were refined after results on those cases had been seen, though nothing was fitted to them."}, "values": {"host_band_gap_eV": 1.3, "stable_charges": [0], "further_charges_may_be_stable": true, "transition_levels": []}}, "DD-RSH-CAM": {"method": {"name": "DD-RSH-CAM supercell at one k-point, with the atoms relaxed from where r²SCAN+rVV10 left them after a search in PBEsol, and corrected for its size", "program": "Our DFT code, after the semilocal runs in VASP 6.6.1, with our own scripts for the search, the relaxations and the size correction", "known_error": "As it's run here, against 9 measured levels of interstitials (all in Si or Ge), this method was 0.23 eV off on average, or 20% of the gap (54% at worst), and mostly too high, where guessing mid-gap is 26% off. Any that it didn't find in the gap (2) count as at its edge. That missed our pass mark, since it lacked over a fifth of the levels. It gave no value for 1 more. As it's run here, against 31 measured levels of 4d and 5d metals on a site (21 in Si or Ge), this method was 0.17 eV off on average, or 13% of the gap (32% at worst), and mostly too high, where guessing mid-gap is 25% off. Any that it didn't find in the gap (6) count as at its edge. That passed our mark. It gave no value for 2 more. The tests of the method as it's run here weren't blind: the calculation, and our rules for which values count, were refined after results on those cases had been seen, though nothing was fitted to them."}, "values": {"host_band_gap_eV": 1.32, "stable_charges": [0], "further_charges_may_be_stable": true, "transition_levels": []}}}, "agreement": "The functionals r²SCAN+rVV10, HSE06 and DD-RSH-CAM disagree on whether this defect can turn positive (a donor level): in r²SCAN+rVV10 it is stable at a charge of +1 and 0; in HSE06 and DD-RSH-CAM at 0. A level counts here however deep it is, and needn't dope the crystal. Further charges may be stable in each. No level has a value in two of them. These results aren't independent: the hybrids start from r²SCAN+rVV10's structures and spins, or from each other's, and try no other charge, and r²SCAN+rVV10 takes HSE06's band edges.", "formation_energy_from_the_elements_in_mid_gap": {"about": "The guest comes from its element at 0 K, and any atom that it replaces returns to its own, so no compound limits their chemical potentials. The Fermi level is in the middle of HSE06's gap, and each method has its own lowest charge there. The elements have r²SCAN's structures and magnetic orders in each method, but for weak moments and moves worth under 0.05 eV, and any change that r²SCAN found in a larger supercell is added in each. Unless it's noted otherwise, the r²SCAN and rev-vdW-DF2 values are VASP's, shifted by our DFT code's difference from it on single points in r²SCAN. The HSE06 value comes from the same code and supercells as its levels, with no dispersion forces. The rev-vdW-DF2 value comes from single points in VASP on r²SCAN's structures and spins, at each charge within 0.5 eV of the lowest in r²SCAN. HSE06's and rev-vdW-DF2's formation energies haven't been checked against measurements. HSE06's value rests on elemental Pt, and a hybrid is poorly suited to a metal with partly filled d bands.", "r²SCAN+rVV10": {"program": "VASP, shifted towards our DFT code", "charge": 0, "energy_eV": 1.89}, "HSE06": {"program": "our DFT code", "charge": 0, "energy_eV": 1.78, "by_charge_with_fermi_level_at_valence_band_top_eV": {"0": 1.78}}, "rev-vdW-DF2": {"program": "VASP, shifted towards our DFT code", "charge": 0, "energy_eV": 2.01}, "agreement": {"on_the_sign": "they agree", "spread_eV": 0.23, "spread_as_percent_of_the_mean_size": 12}}, "explaining_quantities": {"about": "These are for the first supercell, and the charges that came out stable, except those whose energy is only an estimate. Each functional relaxes from the last one's structure, and stops once it's predicted to gain under 8 meV more (16 in r²SCAN, after its first step), so distances may be a few hundredths of an Å off its own minimum, or still the last one's. One k-point can split bonds that should be equal, by as much as 6% for a soft centre in a narrow gap, and so a splitting of that size doesn't show a real distortion. A guest's move off its site may be false too. Orbitals are Kohn–Sham ones at the supercell's one k-point, which misses the band edges, and count from that functional's own valence-band top with no correction for the cell's charge, so they aren't transition levels. The nearest atoms needn't all be bonded.", "host_band_edges_on_r²SCAN+rVV10's_structure_with_the_mean_potentials_aligned": {"r²SCAN+rVV10": {"valence_band_top_eV": 0.0, "conduction_band_bottom_eV": 1.03}, "HSE06": {"valence_band_top_eV": -0.29, "conduction_band_bottom_eV": 1.14}}, "host_static_permittivity_in_r²SCAN_principal_values": [5.9, 14.9, 14.9], "r²SCAN+rVV10": {"moments_and_shares": "within VASP's atomic spheres", "by_charge": {"+1": {"no_atom_moved_in_this_functional": true, "nearest_atoms_Å": {"S": [2.16, 2.29, 2.29, 2.29]}, "largest_move_of_a_host_atom_Å": 0.23, "the_cell's_moment_μB": 1, "moment_on_the_guest_μB": 0.18, "highest_filled_orbital": {"eV": -0.31, "percent_on_the_guest": 16}, "lowest_empty_orbital": {"eV": -0.12, "percent_on_the_guest": 20}}, "0": {"no_atom_moved_in_this_functional": true, "nearest_atoms_Å": {"S": [2.16, 2.29, 2.29, 2.3], "Mo": [2.69]}, "largest_move_of_a_host_atom_Å": 0.22, "the_cell's_moment_μB": 0, "highest_filled_orbital": {"eV": -0.17, "percent_on_the_guest": 20}, "lowest_empty_orbital": {"eV": 1.13, "percent_on_the_guest": 2}}}}, "HSE06": {"moments_and_shares": "Hirshfeld's and Voronoi's, in our DFT code", "by_charge": {"0": {"nearest_atoms_Å": {"S": [2.16, 2.3, 2.3, 2.31], "Mo": [2.68]}, "largest_move_of_a_host_atom_Å": 0.21, "the_cell's_moment_μB": 0, "highest_filled_orbital": {"eV": -0.18, "percent_on_the_guest": 17}, "lowest_empty_orbital": {"eV": 1.49, "percent_on_the_guest": 1}}}}, "DD-RSH-CAM": {"moments_and_shares": "Hirshfeld's and Voronoi's, in our DFT code", "by_charge": {"0": {"no_atom_moved_in_this_functional": true, "nearest_atoms_Å": {"S": [2.18, 2.3, 2.3, 2.31], "Mo": [2.69]}, "largest_move_of_a_host_atom_Å": 0.22, "the_cell's_moment_μB": 0, "highest_filled_orbital": {"eV": -0.19, "percent_on_the_guest": 17}, "lowest_empty_orbital": {"eV": 1.51, "percent_on_the_guest": 1}}}}}, "structure": {"host": {"relaxed_in": "r²SCAN+rVV10", "relaxed_by": "our DFT code", "cell": {"a": 3.175, "c": 18.585}, "sites": [["Mo", "3a", 0, 0, 0], ["S", "3a", 0, 0, 0.2497], ["S", "3a", 0, 0, 0.417]], "starting_structure": "a measured one from the Crystallography Open Database"}, "defect_in_r²SCAN+rVV10": {"supercell_vectors_Å": [[6.351, -3.667, -6.195], [0.0, 7.333, -6.195], [6.351, 3.667, 6.195]], "the_16_nearest_atoms_from_the_guest_by_charge_Å": {"+1": [["S", 0.0, 0.0, 2.16], ["S", -1.7, -0.97, -1.18], ["S", 1.7, -0.97, -1.18], ["S", 0.0, 1.96, -1.18], ["Mo", 0.0, 0.0, -2.71], ["S", -3.14, 0.01, 1.95], ["S", -1.57, -2.72, 1.95], ["S", 1.57, -2.72, 1.95], ["S", 3.14, 0.01, 1.95], ["S", -1.57, 2.73, 1.96], ["S", 1.57, 2.73, 1.96], ["S", 0.0, -3.67, -1.17], ["S", -3.18, 1.85, -1.17], ["S", 3.18, 1.85, -1.17], ["Mo", 0.0, -1.87, 3.58], ["Mo", 1.62, 0.94, 3.58]], "0": [["S", 0.0, 0.01, 2.16], ["S", 1.72, -0.97, -1.15], ["S", -1.73, -0.97, -1.15], ["S", 0.0, 1.99, -1.15], ["Mo", 0.0, 0.01, -2.69], ["S", 1.56, -2.71, 1.96], ["S", -1.57, -2.71, 1.96], ["S", 3.13, 0.02, 1.96], ["S", -3.14, 0.02, 1.96], ["S", 1.57, 2.73, 1.96], ["S", -1.58, 2.73, 1.95], ["S", 0.0, -3.66, -1.17], ["S", 3.18, 1.85, -1.17], ["S", -3.19, 1.85, -1.17], ["Mo", 0.0, -1.86, 3.58], ["Mo", 1.62, 0.95, 3.59]]}}}, "notes": {"on all the methods": ["Charges from +4 to 0 were calculated, in a supercell of 48 atoms whose images lie 9.6 Å apart. There, at one mean-value k-point, away from Γ, VASP relaxed 94 defect structures with PBEsol, and then, with r²SCAN+rVV10, the best at each charge that the defect held. A relaxation stops, often at its first step in the second functional, once it is predicted to gain under 4 meV more in the first or 8 meV in the second (16 after its first step), and that gain is counted. One that runs out of steps may have up to 50 meV left. The size correction (after Kumagai and Oba) uses a static permittivity of 5.9 to 14.9 by axis. That correction takes the crystal as uniform, and served for the search's comparisons of sites, structures and spins in PBEsol and r²SCAN+rVV10, and for relaxation energies. For the formation energies and levels it was then replaced, in each functional and supercell, by a like correction for a Gaussian charge in a stack of dielectric slabs, one for each layer, with 0.7 Å of vacuum between them and the same overall permittivities. That includes a dipole across the nearest gap between layers, whose size was matched to the far atoms' potentials. None of the tests against measurements used the slabs. Of the structures in PBEsol, 60 began from random places, at charges of +2, +1 and 0. An earlier best structure at each such charge was also relaxed further in PBEsol, towards a tolerance of 0.2 meV. Where PBEsol left other forms near the best there, the lowest few were relaxed in r²SCAN+rVV10 too. Last, three in PBEsol began from the best structure of a nearby charge. That stage found no clearly lower state that is counted.", "With r²SCAN+rVV10, VASP also ran the states that are stable or nearly so in a larger supercell, of 96 atoms whose images lie 12.7 Å apart, but at a charge of +1, a carrier that was held in the first cell didn't stay localised there by our test, which can be too strict. So they all keep the first cell's energies, of which that state's is less sure than usual.", "Only its likeliest places and some random ones were calculated, so a lower one may have been missed.", "A guest that takes a host atom's site, and leaves that atom between the others, can count as this defect too, but the search often misses such forms. The values aren't compared with those of the two as separate defects, which may cost less.", "Only the nearest neighbours are listed, so longer bonds may be left out.", "Every value leaves out spin–orbit coupling, which in r²SCAN+rVV10 narrows the host's gap by 0.03 eV (3%). It is strong in the 5d shell of Pt, so any level or spin that involves that shell is less sure.", "The host was relaxed with its symmetry kept. On a coarser k-mesh that both codes took, VASP's gap with the supercell's PAW files differs from our DFT code's in HSE06 by +0.014 eV (+1.0%), and in DD-RSH-CAM by +0.005 eV (+0.4%).", "DD-RSH-CAM's share of exact exchange comes from the electronic permittivity in r²SCAN, and wasn't made self-consistent. Fitted to the screening in the random-phase approximation on r²SCAN's bands, its inverse range is 1.39 Å⁻¹.", "The search can still miss a lower structure. In 91 settled defects of a random sample, twelve further random starting structures at each charge that they held lowered the least energy at some Fermi level by over 0.1 eV in 11, in r²SCAN's first supercell. The median of those falls was 0.4 eV (17% of the gap), and the largest 1.9 eV. Counting unstable charges too, 27 of 424 states fell by over 0.1 eV. This record's search had one more round than was tested there, and how often that still misses a structure wasn't measured.", "These energies are the first supercell's alone, at one k-point. ", "To scale any error here, 0.1 eV is 7% of this crystal's gap in HSE06. The tests and other runs of ours that the methods' notes cite mostly used earlier builds of the programs."], "on r²SCAN+rVV10": ["Aligned by the mean electrostatic potential, HSE06's valence-band top lies 0.29 eV below r²SCAN+rVV10's, and its conduction-band bottom 0.11 eV above r²SCAN+rVV10's, whose gap is 1.03 eV with the supercell's settings. Unless it is said below, a deep level stays put while those edges move, so its depth changes by that edge's shift.", "At a charge of +1, with one unpaired electron, it has 4 S at 2.16 to 2.29 Å. At a charge of 0, it has 4 S at 2.16 to 2.30 Å.", "From its element at 0 K, whatever else that would form, it costs 0.09 eV less.", "Each layer's mean position in its plane was held, since in a supercell one defect can make whole layers slide, as it couldn't in a large crystal. Where Pt has a partly filled d or f shell, its levels are less sure, since r²SCAN misplaces such a shell. No run was made at a negative charge, since the search stops where PBEsol shows no level of the defect's own for more electrons, so such a state isn't ruled out.", "These numbers aren't settled, and are only for information. With the Fermi level at the valence-band top, the formation energy came out at 2.87 eV at a charge of +2.", "With the Fermi level at the valence-band top, the formation energy is 4.50 eV at a charge of +4 and 3.81 eV at +3. By these runs those charges are never stable, and in a larger cell the defect may not keep them.", "The level (+1/0) lies inside r²SCAN's own valence band, and would leave the gap if it moved with that edge to HSE06's. The level (+1/0) lies so near the valence-band top that the charge +1 may not be stable.", "The chemical potentials rest on energies at 0 K in r²SCAN+rVV10, by our DFT code, of the elements, the host and any competing phases, each relaxed within its symmetry and searched for lower magnetic states in small cells. Those phases were picked from lists of known and predicted crystals by earlier calculations and learned potentials' estimates, so one may have been missed. Unmeasured cells that seem to be only the host with a little of the guest weren't counted.", "The potentials depend on a compound of which our lists have no measured structure. If it isn't really so stable, the defect would usually cost less."], "on HSE06": ["Our DFT code then relaxed the perfect cell and six of the defect's structures in HSE06, on the same lattice but without dispersion forces. The perfect cell's atoms moved by up to 0.02 Å, which gained 0.12 eV, and the defect's structures were given the same moves beforehand. The valence-band top and the gap of 1.30 eV are HSE06's by our DFT code for the crystal's own cell, whose atoms were relaxed likewise, but on a k-mesh and with its symmetry kept. That narrowed the gap by 0.13 eV.", "At each structure's end our DFT code searched for a lower electronic state, with the net spin free. The atoms were held in that search, so it can miss a state that is lower only once they have moved. For the states that count it found none more than 0.03 eV lower.", "The defect is neutral at every Fermi level, with no level found in the gap. No positive state was found to be stable in the gap (though the crossing (+1/0) lies only 0.07 eV inside the valence band). No negative state was found to be stable in the gap.", "Counting from the valence-band top, the study from r²SCAN+rVV10's energies, in HSE06's gap of 1.43 eV on r²SCAN's structure, has (+1/0) at 0.03 eV.", "At a charge of 0, it has 4 S at 2.16 to 2.31 Å.", "The defect's own relaxation in HSE06 gained 0.02 eV at +4, 0.01 eV at +3, 0.01 eV at +2, 0.01 eV at +1 and 0.00 eV at 0.", "Each layer's mean position in its plane was held, since in a supercell one defect can make whole layers slide, as it couldn't in a large crystal. Where Pt has a partly filled d or f shell, its levels are less sure, since its starting structures and spins come from semilocal functionals, and a hybrid too can misplace such a shell. No run was made at a negative charge, since the search stops where PBEsol shows no level of the defect's own for more electrons, so such a state isn't ruled out."], "on DD-RSH-CAM": ["Our DFT code then relaxed the perfect cell and six of the defect's structures in DD-RSH-CAM, on the same lattice but without dispersion forces. The perfect cell's atoms moved by up to 0.02 Å, which gained 0.13 eV, and the defect's structures were given the same moves beforehand. The valence-band top and the gap of 1.32 eV are DD-RSH-CAM's by our DFT code for the crystal's own cell, whose atoms were relaxed likewise, but on a k-mesh and with its symmetry kept. That narrowed the gap by 0.13 eV. DD-RSH-CAM's share of exact exchange falls from 100% at short range to 8% at long range, which is the inverse of the crystal's electronic permittivity, and is half way between at 0.3 Å. Where a band edge is made of d levels whose shell isn't full, DD-RSH-CAM's gap can be far too wide: by 1 to 3 eV in the monoxides from MnO to NiO (Liu et al., 2020, J. Phys.: Condens. Matter 32, 015502). In our tests it is 0.7 eV too wide in TiO₂, whose shell is empty, and in LiCoO₂, whose cobalt has no moment, it is 6.5 eV where HSE06 gives 4.2.", "At each structure's end our DFT code searched for a lower electronic state, with the net spin free. The atoms were held in that search, so it can miss a state that is lower only once they have moved. For the states that count it found none more than 0.03 eV lower.", "The defect is neutral at every Fermi level, with no level found in the gap. No positive state was found to be stable in the gap (though the crossing (+1/0) lies only 0.05 eV inside the valence band). No negative state was found to be stable in the gap.", "Counting from the valence-band top, the study from r²SCAN+rVV10's energies, in HSE06's gap of 1.4 eV, has (+1/0) at 0.03 eV. That puts (+1/0) 1.40 eV below HSE06's conduction-band bottom.", "At a charge of 0, it has 4 S at 2.18 to 2.31 Å.", "The defect's own relaxation in DD-RSH-CAM gained 0.01 eV at +4, 0.01 eV at +3, 0.01 eV at +2, 0.01 eV at +1 and 0.00 eV at 0.", "Each layer's mean position in its plane was held, since in a supercell one defect can make whole layers slide, as it couldn't in a large crystal. Where Pt has a partly filled d or f shell, its levels are less sure, since its starting structures and spins come from semilocal functionals, and a hybrid too can misplace such a shell. No run was made at a negative charge, since the search stops where PBEsol shows no level of the defect's own for more electrons, so such a state isn't ruled out."]}, "run_times": ["HSE06 single point, with a search for lower states, in our DFT code (48 atoms): 13 s on one H100.", "HSE06 relaxation, with a search for lower states, in our DFT code (48 atoms): 10 s on one H200.", "HSE06 band edges of the host in our DFT code, 2 runs (3 atoms): 6 to 12 s each on 16 vCPUs (AMD EPYC).", "HSE06 relaxation of the host's own cell in our DFT code (3 atoms): 12 s on 8 vCPUs (AMD EPYC).", "HSE06 relaxation, with a search for lower states, in our DFT code, 6 runs (49 atoms): 161 to 663 s each on 8 vCPUs (AMD EPYC, Intel Xeon).", "DD-RSH-CAM single point, with a search for lower states, in our DFT code (48 atoms): 26 s on one H200.", "DD-RSH-CAM relaxation, with a search for lower states, in our DFT code (48 atoms): 13 s on one H200.", "DD-RSH-CAM band edges of the host in our DFT code, 2 runs (3 atoms): 7 to 18 s each on 16 vCPUs (AMD EPYC).", "DD-RSH-CAM relaxation of the host's own cell in our DFT code (3 atoms): 15 s on 8 vCPUs (Intel Xeon).", "DD-RSH-CAM relaxation, with a search for lower states, in our DFT code, 6 runs (49 atoms): 272 to 1,192 s each on 8 vCPUs (AMD EPYC, Intel Xeon).", "HSE06 single point of a reference in our DFT code (1 atoms): 9 s on 8 vCPUs (AMD EPYC).", "r²SCAN+rVV10 single point, with a search for lower states, in our DFT code, 3 runs (48 to 49 atoms): 89 to 189 s each on 8 vCPUs (Intel Xeon).", "r²SCAN+rVV10 single point of a reference in our DFT code (1 atoms): 4 s on 8 vCPUs (AMD EPYC).", "G₀W₀ of the host in our DFT code (3 atoms): 82 s on 16 vCPUs (Intel Xeon).", "G₀W₀ of a doped supercell in our DFT code (49 atoms): 79 s on 16 vCPUs (Intel Xeon)."]}